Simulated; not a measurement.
{"formula": "La3In3AlGe2", "space_group": "P-62m", "property": "orbital make-up of the electronic states", "method": {"name": "r²SCAN, with Löwdin's projections of the states", "program": "our DFT code", "known_error": "In our tests on 61 crystals, our DFT code and VASP agreed within 0.05 eV on a centre and 1 point on a share nine times in ten, but another choice of orbitals often changes a share by 10 to 60% of itself, and typically moves a centre by 0.1 eV, or by 0.3 for an early metal's d and 0.7 for a metal's p."}, "notes": ["Our DFT code projects the states on free atoms' orbitals, made orthogonal by Löwdin's method, and our own script averages over energy, so counts and shares are approximate.", "A shell's centre is the mean energy of the middle 80% of its filled states, over all its element's atoms, and its marks are the means around their 10% and 90% points. Its count includes its share of the bonds, so a formally empty shell has one too.", "Energies are from the Fermi level, and states are counted down to −12 eV, or −17 for La 5d, In 5s, In 5p, Al 3p, Ge 4s and Ge 4p. A shell may have gaps between its marks, so its centre is a mean and needn't be a level. Weight in a distant band can pull a mark far out, and the centre too.", "Densities of states are of both spins, and are converged to about 5%, except beside narrow peaks and in dips. Those at the Fermi level are averaged over about 0.1 eV, so beside a steep edge they take in its tail.", "The rest of the states lies in shells that aren't named, such as most elements' outer s, or in no orbital, as between the atoms. Most metals' empty p shells aren't projected on, so their neighbours' counts and shares take in part of that weight.", "The d shell of La is wide enough to take in part of the neighbours' states, so its weight in the filled states and at the Fermi level can be too high.", "The f shell of La is empty in the free atom, so its count is mixed in from other states, and its weight in the filled states and at the Fermi level depends much on the projection.", "These states are calculated without spin–orbit coupling, which would split In 5p."], "values": {"filled_shells": {"La 5d": {"electrons_per_atom": 2.2, "centre_eV": -2.38, "lower_mark_eV": -7.0, "upper_mark_eV": -0.4}, "La 4f": {"electrons_per_atom": 0.2, "centre_eV": -1.73, "lower_mark_eV": -4.6, "upper_mark_eV": -0.4}, "In 5s": {"electrons_per_atom": 1.1, "centre_eV": -5.88, "lower_mark_eV": -8.9, "upper_mark_eV": -2.0}, "In 5p": {"electrons_per_atom": 1.9, "centre_eV": -3.21, "lower_mark_eV": -7.9, "upper_mark_eV": -0.9}, "Al 3p": {"electrons_per_atom": 2.0, "centre_eV": -3.55, "lower_mark_eV": -7.5, "upper_mark_eV": -1.6}, "Ge 4s": {"electrons_per_atom": 1.4, "centre_eV": -8.55, "lower_mark_eV": -9.4, "upper_mark_eV": -4.9}, "Ge 4p": {"electrons_per_atom": 2.8, "centre_eV": -2.46, "lower_mark_eV": -5.1, "upper_mark_eV": -1.1}}, "states_at_the_fermi_level_per_eV_per_atom": 0.38, "mean_states_per_eV_per_atom_in_ranges_from_the_fermi_level": {"−1.5 to 0 eV": 0.37, "−0.3 to 0 eV": 0.25, "0 to 0.3 eV": 0.75, "0 to 1.5 eV": 0.9}, "shares_at_the_fermi_level_percent": {"La 5d": 52, "In 5p": 14, "Ge 4p": 8, "La 4f": 7, "In 5s": 5, "Al 3p": 4, "Ge 4s": 2, "the rest": 9}, "states_at_the_fermi_level_per_eV_per_atom_of_its_element": {"La 5d": 0.58, "La 4f": 0.075, "In 5s": 0.062, "In 5p": 0.15, "Al 3p": 0.13, "Ge 4s": 0.031, "Ge 4p": 0.13}}, "structure": {"cell": {"a": 7.715, "c": 4.449}, "sites": [["La", "3f", 0.4018, 0, 0], ["In", "3g", 0.753, 0, 0.5], ["Al", "1a", 0, 0, 0], ["Ge", "2d", "1/3", "2/3", 0.5]], "relaxed_in": "r²SCAN", "starting_structure": "a calculated one from the Alexandria database"}, "ground_state": {"method": "r²SCAN", "program": "our DFT code", "energy_above_hull_meV_per_atom": 75, "magnetic_order": "none"}, "notes_on_the_results": {"notes": ["Within 1.5 eV of the Fermi level the density of states, per eV and atom and averaged over about 0.1 eV, is highest (1.68) at the upper end of that range. Within 1.5 eV of the Fermi level it is lowest (0.21) at −1.30 eV."]}, "run_times": {"this_property": ["Our DFT code, r²SCAN single point with density of states (9 atoms, 288 k-points, 1,500-point k-mesh for the density of states): 58 s on 16 vCPUs (Intel Xeon)."]}}